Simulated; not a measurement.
{"formula": "SrHgO2", "space_group": "R-3m", "property": "band gap under pressure", "method": {"name": "r²SCAN, from cells of slightly less and more volume with the shape and atoms relaxed, at 0 K", "program": "dft", "known_error": "In our tests of r²SCAN on nine mostly stiff crystals without moments, the gap's dE/d ln V was on average 1.0 eV from the measured one and its dE/dP 7 meV per GPa, though a soft crystal's error per GPa can be many times that."}, "notes": ["The slopes leave out spin–orbit coupling, which can change them.", "The remaining notes are on the crystal's structure and ground state.", "A measured crystal that otherwise matches it is reported with a distortion to a lower symmetry, which the calculated one lacks.", "The gap in r²SCAN is typically 20 to 30% too narrow, by our tests."], "structure": {"cell": {"a": 3.833, "c": 19.06}, "sites": [["Sr", "3a", 0, 0, 0], ["Hg", "3b", 0, 0, 0.5], ["O", "6c", 0, 0, 0.3969]], "relaxed_in": "r²SCAN", "starting_structure": "a calculated one from the Materials Project"}, "values": {"gap_slope_with_pressure_meV_per_GPa": 32.6, "gap_slope_with_log_volume_eV": -1.84, "least_direct_gap_slope_with_log_volume_eV": 1.48, "hydrostatic_bulk_modulus_GPa": 56.6}, "ground_state": {"method": "r²SCAN", "program": "dft", "energy_above_hull_meV_per_atom": 0, "band_gap_eV": 2.85, "band_gap_with_spin_orbit_eV": 2.82, "magnetic_order": "none"}, "notes_on_the_results": {"notes": ["With 2% less and more volume (steps of 0.02 in ln V), and the shape and atoms relaxed, the pressure changes by +1.18 and −1.08 GPa, which is a bulk modulus of 56.6 GPa. Each 1% of volume changes a by 0.48% and c by 0.04%.", "The r²SCAN gap changes by +37 meV when squeezed and by −37 meV when stretched, so dE/d ln V is −1.84 eV and dE/dP is 32.6 meV per GPa.", "The least direct gap changes by −31 meV when squeezed and by +28 meV when stretched, so its dE/d ln V is 1.48 eV and its dE/dP is −26.2 meV per GPa."]}, "run_times": {"this_property": ["r²SCAN relaxation in a fixed cell, 5 runs (4 atoms, 500 k-points): from 8 s (2 steps) to 9 s (3 steps) on 4 vCPUs (AMD EPYC), summing to 42 s.", "r²SCAN single point with band energies, 3 runs (4 atoms, 108 k-points, bands at 36 k-points): 5 s each on 4 vCPUs (AMD EPYC), summing to 15 s.", "Together these used 3.8 vCPU-minutes."]}}